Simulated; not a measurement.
{"molecule": "Al(OEt)3", "what": "The cross section and rate for the ionisation of triethoxoaluminium by electrons, with its polarisability, in the gas", "formula": "C6H15AlO3", "ligands": {"OEt": "ethoxo"}, "about": "Each species is calculated as one molecule in vacuum, in its lowest form found. Molecules are chosen to fill series, and some have never been made.", "series": ["The ions of M(OEt)3, in the gas", "The ions of AlX3, in the gas", "The ions of AlH₃₋ₙ(OEt)ₙ, in the gas", "The ions of AlMe₃₋ₙ(OEt)ₙ, in the gas", "The ions of AlCl₃₋ₙ(OEt)ₙ, in the gas", "The ions of Al(OEt)ₙ, in the gas"], "method": {"structure": "The lowest form found of the neutral, a singlet, from starts that the learned potential OrbMol-v2 proposed. It was relaxed in ωB97X-D3(BJ), in PySCF.", "cross_section": "The binary-encounter-Bethe (BEB) model of Kim and Rudd (Phys. Rev. A 50, 3954), a formula with no fitted constant, on the binding and kinetic energies of Hartree–Fock orbitals from PySCF 2.15.1. Those are in def2-TZVP. The level with the largest share (97%) of the orbital that ωB97X-D3(BJ)'s ion lacks is moved to ωB97M-V's vertical ionisation energy, as is any that lies above that, and the others keep Hartree–Fock's energies, which are often too deep. The rates depend strongly on those levels, so they're rougher than the peak. It's the total over all the ions that a collision gives, but leaves out excitation followed by autoionisation. Orbitals of like energies are listed together. Atoms beyond Ne have that basis uncontracted, and SBKJC core potentials, after Huo and Kim (Chem. Phys. Lett. 319, 576). Ionisation from those cores is left out.", "on_G₀W₀'s_levels": "The same sum, on ωB97X-D3(BJ)'s orbitals in that basis, with their binding energies from PySCF's G₀W₀ (density-fitted, by analytic continuation), and with no level moved. Each estimates a band of the photoelectron spectrum, without spin–orbit coupling, though beyond about 20 eV a real band often breaks up into satellites. Levels that DFT puts deeper than 40 eV only keep DFT's energies, and are marked so. A level's make-up is Löwdin's, in the free atoms' orbitals.", "dipole_and_polarisability": "ωB97M-V without its VV10 term, in PySCF, with all electrons in x2c-TZVPPall and diffuse functions. The polarisability is the electronic part alone, from the dipole in small static fields."}, "checks_against_measurements": ["On 13 measured peak cross sections of main-group molecules (etchants, CO2 and halides of Si, Ga, Ge and Sn), BEB on Hartree–Fock's levels is off by a mean of 1.54 Å² (20.6%), and it misses the limits that were set beforehand (20% in values, 50% in their differences, and 85% of those with the right sign). Its mean signed error is -9.8%, and its largest is 3.71 Å². Its differences between related molecules are 38% off, and 10 of the 11 that are clearly not zero have the right sign. On those 13, BEB on G₀W₀'s levels is off by 22.7%, and misses the limits too. On 7 more (alcohols, oxides of nitrogen and C2H2), which are too few to judge, the two are off by 12.5% and 20.6%, or 16.1% and 19.5% with a rough value for SiMe4.", "The rates, and the cross sections away from the peak, aren't checked.", "On 240 measured photoelectron bands up to 20 eV, of 50 small closed-shell molecules with no metal (matched in order), G₀W₀ is off by a mean of 0.24 eV (1.6%) and at most 1.0 eV, which passes the limit of 3% that was set beforehand. On 58 measured first bands of closed shells, many with heavy atoms, G₀W₀ is off by a mean of 0.15 eV (1.3%) and at most 0.5 eV, which passes the limit of 3% that was set beforehand. Radicals' aren't checked.", "On 16 measured polarisabilities (of hydrides, halides, three metallocenes and OsO4), ωB97M-V is off by a mean of 0.31 Å³ (3.6%), which passes the limit of 6% that was set beforehand, as do its trends. It had no case like this one, so this counts as unchecked."], "vertical_ionisation_energy_eV": {"ωB97M-V": 10.11, "PBE0-D3(BJ)": 9.52, "r²SCAN-D4": 9.06, "B2GP-PLYP-D3(BJ)": 10.0, "CCSD(T)": 10.31}, "Hartree–Fock_orbitals_[binding_eV,kinetic_eV,electrons]": [[11.7, 52.0, 4, "moved to the ionisation energy"], [12.1, 46.9, 8], [14.2, 33.7, 10], [14.5, 34.4, 2], [15.7, 42.9, 4], [16.2, 39.3, 2], [16.8, 34.3, 2], [17.0, 38.6, 4], [17.6, 32.3, 4], [18.1, 36.8, 2], [22.6, 38.8, 6], [27.2, 39.4, 6], [35.8, 68.9, 6], [306.0, 436.0, 12], [558.5, 794.4, 6]], "BEB_cross_section_Å²": {"12 eV": 0.363, "15 eV": 1.95, "20 eV": 6.48, "30 eV": 13.9, "50 eV": 20.7, "70 eV": 22.6, "100 eV": 22.4, "200 eV": 18.3, "500 eV": 11.0, "1000 eV": 6.7}, "its_peak": {"eV": 82, "Å²": 22.7}, "BEB_rate_coefficient_for_Maxwellian_electrons_m³_per_s": {"kT = 2 eV": {"value": 3.1e-16, "with_the_methods'_highest_and_lowest_ionisation_energies": [2.9e-16, 4.7e-16]}, "kT = 3 eV": {"value": 3e-15, "with_the_methods'_highest_and_lowest_ionisation_energies": [2.9e-15, 3.8e-15]}, "kT = 5 eV": {"value": 2.3e-14, "with_the_methods'_highest_and_lowest_ionisation_energies": [2.3e-14, 2.6e-14]}, "kT = 10 eV": {"value": 1.4e-13, "with_the_methods'_highest_and_lowest_ionisation_energies": [1.3e-13, 1.4e-13]}}, "on_G₀W₀'s_levels": {"G₀W₀_levels_[binding_eV,kinetic_eV,electrons,make-up]": [[10.5, 55.7, 4, "71% O 2p"], [11.0, 50.9, 8, "57% O 2p"], [13.4, 33.8, 10, "47% C 2p, 34% H 1s"], [13.6, 31.9, 2, "51% C 2p, 34% H 1s"], [14.4, 41.6, 4, "55% C 2p, 31% O 2p"], [14.8, 37.9, 2, "51% C 2p, 29% O 2p"], [15.6, 33.0, 2, "53% C 2p, 22% H 1s"], [15.8, 38.5, 4, "45% C 2p, 31% O 2p"], [16.3, 31.5, 4, "51% C 2p, 22% O 2p"], [16.7, 36.5, 2, "38% C 2p, 35% O 2p"], [20.4, 40.1, 6, "31% C 2s, 29% H 1s"], [23.9, 41.0, 6, "50% C 2s, 27% H 1s"], [30.3, 68.7, 6, "64% O 2s"], [280.0, 435.5, 12, "99% C 1s", "DFT's"], [522.2, 793.8, 6, "100% O 1s", "DFT's"]], "BEB_cross_section_Å²": {"12 eV": 0.569, "15 eV": 2.69, "20 eV": 8.13, "30 eV": 16.4, "50 eV": 23.6, "70 eV": 25.4, "100 eV": 25.0, "200 eV": 20.2, "500 eV": 12.0, "1000 eV": 7.31}, "its_peak": {"eV": 78, "Å²": 25.5}, "BEB_rate_coefficient_for_Maxwellian_electrons_m³_per_s": {"kT = 2 eV": 4.1e-16, "kT = 3 eV": 3.9e-15, "kT = 5 eV": 2.9e-14, "kT = 10 eV": 1.6e-13}, "agreement": "Its first level, at 10.48 eV, is 4% above ωB97M-V's vertical ionisation energy. Its peak is 12% above that on Hartree–Fock's levels, and its rate at kT = 3 eV is 29% above theirs."}, "in_ωB97M-V": {"dipole_moment_D": 0.37, "mean_polarisability_Å³": 16.3}, "atoms_in_ωB97X-D3(BJ)_Å": "Al 0.000 0.000 0.000; C 3.004 0.028 -1.537; C 2.380 1.240 -0.861; O 0.971 1.135 -0.785; H 2.595 -0.100 -2.552; H 4.097 0.143 -1.618; H 2.799 -0.886 -0.956; H 2.808 1.366 0.150; H 2.620 2.156 -1.429; C -2.240 0.701 -2.434; C -2.480 0.932 -0.949; O -1.679 0.084 -0.147; H -1.195 0.936 -2.696; H -2.896 1.344 -3.042; H -2.443 -0.349 -2.699; H -2.286 1.991 -0.699; H -3.537 0.731 -0.701; C -0.550 -3.265 0.675; C 0.097 -2.282 1.640; O 0.701 -1.197 0.962; H -0.985 -4.120 1.217; H 0.195 -3.653 -0.038; H -1.358 -2.774 0.108; H -0.658 -1.912 2.358; H 0.880 -2.791 2.229", "run_times": ["ωB97X-D3(BJ) relaxations of a neutral species, with its vibrations, and its single points in four functionals and with spin–orbit coupling, and its ions at that structure, its Hartree–Fock orbitals and its dipole in small fields, in PySCF (25 atoms): 1,891 s on 8 vCPUs (AMD EPYC).", "ωB97X-D3(BJ) single points of a neutral and its cation, with the neutral's Hartree–Fock orbitals and G0W0 levels, in PySCF (25 atoms): 240 s on 8 vCPUs (Intel Xeon)."]}